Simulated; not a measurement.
{"formula": "Yb2RuH6", "space_group": "Fm-3m", "property": "lattice thermal conductivity", "of": {"temperature_K": 300}, "method": {"name": "the phonons' Boltzmann equation with three-phonon, four-phonon and isotope scattering but none by electrons, and wave-like tunnelling between branches, on forces from r²SCAN", "program": "The DFT code, and phono3py 4.13, with our own scripts for the force constants, the four-phonon rates and the isotopes' scattering", "known_error": "In our test on six metals, against the lattice's part in published calculations that have the electrons' scattering, three came within 15% and three were about 2 to 4 times too high, and four carbides and nitrides that we checked for their high values were 4 to 9 times too high. Our first tests had four-phonon rates from the quartic constants alone. With this record's method, on r²SCAN's or r²SCAN+rVV10's forces from the DFT code, 68 crystals' conductivities near 300 K lay a median of 12% above their measured values, and missed them by a factor of 1.3 on average. Most of those have no molecular ion. With these four-phonon rates, θ-TaN's comes out at half its measured value."}, "notes": ["The crystal is taken as perfectly ordered, and any mixing of its elements on one kind of site, as in a solid solution, would usually lower the conductivity, and greatly if their masses differ widely.", "The conductivity is a mean over directions, for the perfect lattice as it is at 0 K, whether or not that survives to this temperature.", "The force constants were fitted to the forces in 56 randomly displaced supercells, without the long-range forces of Born charges, which need a gap.", "In r²SCAN the crystal has no gap, or one of under 0.1 eV. Heat that electrons carry, which is most of a good metal's, is left out, and so is their scattering of phonons. In our test, InAs, InSb and black phosphorus, whose calculated gaps are under 0.1 eV, came within 13% of their measured conductivities. Cu, TiC and θ-TaN came within 15% of the lattice's part in published calculations that have that scattering, but W was 4 times as high. Al was about 2 to 3.5 times as high as published even without it. TiN, HfN, TaC and NbC, which were checked for their high values, were 4 to 9 times as high as published lattice parts.", "The strongest bonds set the cubic forces' share, which says little of a loosely held atom.", "The carriers' medians are weighted by the heat that each mode carries, and that of the free path needn't be the product of the other two. These medians follow whichever modes still carry the heat, so more scattering can raise them.", "Branches are counted from the lowest at each wavevector.", "The phonons' mesh has 1,331 wavevectors, and a listed mode's share of the heat is that of all its equivalent wavevectors together. The modes nearest Γ also stand for the longer waves that the mesh misses, so their shares, and those of the lowest frequencies, depend on the mesh. The four-phonon rates are sampled at random, so the lifetime and share of a mode that is scattered mostly that way can be far off.", "Tunnelling between branches is in the conductivity, and is left out of the shares of the heat and of the medians.", "Hydrogen's zero-point motion is large, and its effect on the force constants is left out. In our test, r²SCAN gave LiH 1.5 times its measured conductivity, and NaH 3 times a pressed pellet's.", "The heat capacity and the diffusivity too are the vibrations' alone.", "The supercells' electrons are smeared by 0.2 eV, which weakens any anomaly that comes from the Fermi surface.", "Wavevectors q are in the reciprocal axes of the conventional cell.", "The values leave out spin–orbit coupling.", "The remaining notes are on the crystal's structure and ground state.", "r²SCAN binds trivalent Yb too weakly, by about 0.6 eV for each Yb atom beyond its usual error, and divalent YbCl₂ by 0.4, in our tests against measurement."], "caution": "The crystal's structure or ground state is in some doubt; see the notes after the results.", "values": {"conductivity_W_per_m_K": 5.8, "isotopically_pure_conductivity_W_per_m_K": 5.9, "conductivity_in_100_nm_grains_W_per_m_K": 3.8, "frequency_below_which_heat_is_carried_in_100_nm_grains_cm-1": {"50%": 65, "90%": 111}, "percent_of_heat_by_the_lowest_three_branches_in_100_nm_grains": 73, "lattice_thermal_diffusivity_mm2_per_s": 2.8, "isochoric_heat_capacity_MJ_per_m3_K": 2.06, "heat_carriers": {"median_free_path_nm": 39, "median_speed_km_per_s": 2.2, "median_lifetime_ps": 18, "percent_of_heat_capacity_that_carries_half_the_heat": 1.5}, "frequency_below_which_heat_is_carried_cm-1": {"50%": 53, "90%": 105}, "percent_of_heat_by_frequency_cm-1": {"0 to 20": 9, "20 to 40": 25, "40 to 60": 26, "60 to 80": 16, "80 to 100": 12, "100 to 120": 8, "over 120": 3}, "percent_of_heat_by_branch": {"1": 17, "2": 32, "3": 32, "4": 6, "5": 2, "6": 8, "7 to 27": 3}, "modes_that_carry_the_most_heat": [{"branch": 3, "at": "q = (2/11, 0, 0)", "equivalent_wavevectors": 6, "frequency_cm-1": 34, "speed_km_per_s": 3.9, "lifetime_ps": 74, "percent_of_heat": 7.1}, {"branch": 2, "at": "q = (2/11, 2/11, 0)", "equivalent_wavevectors": 12, "frequency_cm-1": 30, "speed_km_per_s": 2.4, "lifetime_ps": 90, "percent_of_heat": 5.5}, {"branch": 3, "at": "q = (3/11, 1/11, 1/11)", "equivalent_wavevectors": 24, "frequency_cm-1": 53, "speed_km_per_s": 3.4, "lifetime_ps": 23, "percent_of_heat": 5.2}, {"branch": 3, "at": "q = (1/11, 1/11, 1/11)", "equivalent_wavevectors": 8, "frequency_cm-1": 28, "speed_km_per_s": 3.6, "lifetime_ps": 34, "percent_of_heat": 4.0}, {"branch": 1, "at": "q = (1/11, 1/11, 1/11)", "equivalent_wavevectors": 8, "frequency_cm-1": 18, "speed_km_per_s": 2.4, "lifetime_ps": 73, "percent_of_heat": 3.7}, {"branch": 2, "at": "q = (1/11, 1/11, 1/11)", "equivalent_wavevectors": 8, "frequency_cm-1": 18, "speed_km_per_s": 2.4, "lifetime_ps": 73, "percent_of_heat": 3.7}, {"branch": 2, "at": "q = (3/11, 3/11, 1/11)", "equivalent_wavevectors": 24, "frequency_cm-1": 45, "speed_km_per_s": 2.2, "lifetime_ps": 38, "percent_of_heat": 3.2}, {"branch": 3, "at": "q = (2/11, 2/11, 0)", "equivalent_wavevectors": 12, "frequency_cm-1": 45, "speed_km_per_s": 3.4, "lifetime_ps": 22, "percent_of_heat": 2.7}], "heat_capacity_weighted_anharmonic_linewidth_percent_of_frequency": 2.9, "that_linewidth_without_four_phonon_scattering_percent": 1.6, "cubic_forces_at_classical_thermal_displacements_percent_of_harmonic": 19, "four_phonon_percent_of_heat_carrying_phonons_scattering": 24, "tunnelling_percent_of_conductivity": 3}, "structure": {"cell": {"a": 7.127}, "sites": [["Yb", "8c", 0.25, 0.25, 0.25], ["Ru", "4a", 0, 0, 0], ["H", "24e", 0.2407, 0, 0]], "relaxed_in": "r²SCAN", "starting_structure": "a calculated one from the Materials Project"}, "ground_state": {"method": "r²SCAN", "program": "dft", "energy_above_hull_meV_per_atom": 0, "magnetic_order": "none"}, "notes_on_the_results": {"notes": ["The isotopes' scattering is by Tamura's formula, with each atom's density of modes from our own sum over 37,037 wavevectors, in place of phono3py's widths.", "The four-phonon rates are our own sum of the golden rule. Beside the quartic constants, their amplitude has the cubic ones in second order, which cancel much of the quartic term where stiff bonds swing. Here four-phonon scattering still gives much of the mean linewidth. Small errors in the fitted constants can spoil that cancellation, so the linewidth may be too high, and the conductivity too low.", "Resonances, which the three-phonon rates already count, are subtracted from the four-phonon ones, and a rate that then falls below zero is set to zero.", "The conductivity would be 43% higher without four-phonon scattering, and 2% lower in the relaxation-time approximation.", "Our own correction for the longest sound waves, which phono3py's mesh samples poorly, gives 11% of the conductivity.", "The grains' walls are taken to scatter every phonon. The conductivity in grains includes 0.19 W/(m K) of tunnelling, which was calculated again with the walls' scattering added to the modes' widths.", "Tunnelling isn't calculated again for the mean values without four-phonon scattering and with one isotope of each element, but is held at 0.19 W/(m K).", "By the fitted force constants, the lowest optical mode at Γ is 100 cm⁻¹, with 100% of its kinetic energy on Yb; and the lowest mode of the waves that double the cell, at X, is 65 cm⁻¹, moving the atoms mostly along the wavevector, with 100% of its kinetic energy on Yb. A mode can be low because its atoms are heavy, so these shares needn't show which atom is held most loosely.", "A separate calculation of its harmonic spectrum, by frozen waves, found no imaginary mode at its own wavevectors.", "The remaining notes are on the crystal's structure and ground state.", "r²SCAN puts ytterbium's filled 4f states too high, which often closes a gap. In that functional the crystal's electrons nearly fill whole bands, so the real one may well be a semiconductor."]}, "run_times": {"this_property": ["Drawing of randomly displaced supercells: 1 s on 4 vCPUs (AMD EPYC).", "r²SCAN single point, 60 runs: from 9 s (27 atoms, 60 k-points) to 36 s (45 atoms, 80 k-points) on 16 vCPUs (AMD EPYC), summing to 18 min.", "phono3py and our own script, phonon Boltzmann transport with three-phonon scattering and randomly sampled four-phonon processes, after a fit of force constants to given forces (9 atoms, 1,331 three-phonon q-points): 19 min on 16 vCPUs (AMD EPYC).", "Together these used 9.9 vCPU-hours."]}}